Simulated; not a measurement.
{"formula": "Ba2TeSe2", "space_group": "I4/mmm", "property": "point defect", "of": {"defect": "N on Se's site"}, "method": {"name": "HSE06 supercell at one k-point, with the atoms held where r²SCAN+rVV10 left them after a search in PBEsol, and corrected for its size", "program": "VASP 6.6.1, with our DFT code for the band gap and the permittivities, and pydefect 0.10.1 for the correction", "known_error": "Only two deep acceptors' levels were checked, which were 0.06 and 0.13 eV deeper than measured; it binds localised holes less deeply than our study in r²SCAN, by up to 2 eV in the widest gaps."}, "notes": ["Charges from +1 to −1 were calculated, in a supercell of 50 atoms whose images lie 11.0 Å apart. There, at one mean-value k-point, away from Γ, VASP relaxed ten defect structures with PBEsol, and then, with r²SCAN+rVV10, the best at each charge that the defect held. A relaxation stops, often at its first step in the second functional, once it is predicted to gain under 4 meV more in the first or 8 meV in the second, and that gain is counted. One that runs out of steps may have up to 50 meV left. The size correction (after Kumagai and Oba) uses a static permittivity of 12 to 27 by axis.", "Each charge's spin was chosen at a k-point that splits degenerate levels, and in PBEsol unless another came close there, so a higher one may be the true one. Only the nearest neighbours are listed, so longer bonds may be left out.", "The remaining notes are on the crystal's structure and ground state.", "The gap in r²SCAN+rVV10 is typically 20 to 30% too narrow, by our tests."], "values": {"host_band_gap_eV": 1.97, "stable_charges": [1, 0, -1], "transition_levels": [{"charges": "+1/0", "above_valence_band_eV": 0.24, "below_conduction_band_eV": 1.73}, {"charges": "0/-1", "above_valence_band_eV": 0.65, "below_conduction_band_eV": 1.31}]}, "structure": {"cell": {"a": 4.527, "c": 16.624}, "sites": [["Ba", "4e", 0, 0, 0.3676], ["Te", "2a", 0, 0, 0], ["Se", "4e", 0, 0, 0.1709]], "relaxed_in": "r²SCAN+rVV10", "starting_structure": "a calculated one from the Alexandria database"}, "ground_state": {"method": "r²SCAN+rVV10", "program": "our DFT code", "energy_above_hull_meV_per_atom": 30, "magnetic_order": "none"}, "notes_on_the_results": {"notes": ["VASP then ran HSE06 on four of the defect's structures and on the perfect cell, with the atoms held. Those are the states that were stable in r²SCAN or might become so, and the hybrid hasn't tested any other charge. The valence-band top is the perfect cell's highest level, moved by r²SCAN's step from its k-point to the true top, and the gap of 2.0 eV is HSE06's by our DFT code. These values leave out spin–orbit coupling, which narrows the ground state's gap by 0.09 eV.", "As the Fermi level rises through the gap, the defect's charge goes from +1 to 0, then −1. (+1/0) lies 0.24 eV above the valence-band top and 1.73 eV below the conduction-band bottom. (0/−1) lies 0.65 eV above the valence-band top and 1.31 eV below the conduction-band bottom.", "Counting from the valence-band top, the study from r²SCAN+rVV10's energies, in the same gap, has (+1/0) unsettled at 0.21 eV; (0/−1) at 0.70 eV. That study's energy at a charge of 0 isn't plain r²SCAN's, whose self-interaction tends to spread a carrier. The trapped hole's energy is taken from its orbital, as calculated in the same structure without that carrier.", "At a charge of −1, it has 1 Te at 2.16 Å and 5 Ba at 2.57 to 3.05 Å, where Se had 1 Te at 2.84 Å and 5 Ba at 3.27 Å, and one Ba atom has moved 0.9 Å towards the defect's site. At a charge of 0, with one unpaired electron and 68% of the atoms' spin on one N, it has 1 Te at 2.06 Å and 5 Ba at 2.70 to 3.27 Å, where Se had 1 Te at 2.84 Å and 5 Ba at 3.27 Å, and one Ba atom has moved 0.7 Å towards the defect's site. At a charge of +1, with two unpaired electrons and 62% of the atoms' spin on one N, it has 1 Te at 2.00 Å and 5 Ba at 2.89 to 3.35 Å, where Se had 1 Te at 2.84 Å and 5 Ba at 3.27 Å.", "With self-interaction taken out, the study in r²SCAN traps a hole 0.70 eV from the valence-band top, at a charge of 0. Methods can differ by half an eV or more on such a carrier, even on one structure."]}, "run_times": {"this_property": ["Our DFT code, r²SCAN single point, 2 runs (5 atoms): 6 s (75 k-points) and 6 s (243 k-points) on 4 vCPUs (AMD EPYC).", "Our DFT code, r²SCAN single point with band energies, 3 runs (5 atoms, 75 k-points): from 7 s (bands at 16 k-points) to 11 s (bands at 56 k-points) on 4 vCPUs (AMD EPYC), summing to 25 s.", "Our DFT code, HSE06 single point with band energies (5 atoms, 75 k-points, bands at 5 k-points): 60 s on 16 vCPUs (Intel Xeon).", "Our DFT code, r²SCAN single point with band energies (5 atoms, 147 k-points, bands at 4 k-points): 6 s on 4 vCPUs (Intel Xeon).", "Our DFT code, r²SCAN DFPT Γ-point phonons, permittivity and Born charges with their ground state (5 atoms, 100 k-points, 600-point k-mesh for the density and further k-points of its own for the field's response): 98 s on 4 vCPUs (Intel Xeon).", "pydefect, finite-size charge corrections, 30 runs: 2 to 7 s each on 4 vCPUs (AMD EPYC), summing to 2.0 min.", "Its runs, timed or not, include those on the perfect crystal, and the semilocal search for the defect's structures."]}}